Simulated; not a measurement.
{"formula": "Mn7Ru6", "space_group": "C2", "property": "plasma frequency and Fermi velocity", "method": {"name": "r²SCAN", "program": "The DFT code and BoltzTraP2 26.3.1", "known_error": "In our tests on 28 metals, its plasma frequencies missed the measured ones by 13% in the median and were mostly too high, most of all in the magnets Fe and FeSn, at 1.7 and 2.6 times the measured."}, "notes": ["BoltzTraP2 interpolated the bands from 1245 irreducible k-points. The sums over the Fermi surface are at 300 K, without spin–orbit coupling. The plasma frequency is Drude's, unscreened. All electrons are taken to have one mean free path λ, which isn't calculated. Correlations that make electrons heavier are left out.", "These are the figures of the magnetic order that is given, and can change much with that order.", "The remaining notes are on the crystal's structure and ground state.", "r²SCAN can give a metal moments that are too large, or that the real one lacks, and can choose the wrong order.", "r²SCAN's large moments on Mn made several metals' volumes over 5% too large in our tests."], "caution": "The crystal's structure or ground state is in some doubt; see the notes after the results.", "structure": {"cell": {"a": 8.464, "b": 4.758, "c": 9.039, "beta": 108.95}, "sites": [["Mn", "2a", 0, 0, 0], ["Mn", "4c", 0.0961, 0.9691, 0.7729], ["Mn", "4c", 0.1556, 0.7233, 0.2479], ["Mn", "4c", 0.1672, 0.2308, 0.241], ["Ru", "4c", 0.0525, 0.4561, 0.6406], ["Ru", "4c", 0.1489, 0.5063, 0.965], ["Ru", "4c", 0.1567, 0.9877, 0.4978]], "relaxed_in": "r²SCAN", "starting_structure": "a calculated one from the Alexandria database"}, "values": {"plasma_frequency_eV": 1.33, "rms_fermi_velocity_1e5_m_per_s": 1.16, "resistivity_times_mean_free_path_1e-16_ohm_m2": 36.3, "lowest_plasma_frequency_eV": 0.99, "highest_plasma_frequency_eV": 1.79, "resistivity_times_mean_free_path_along_best_axis_1e-16_ohm_m2": 21.8, "resistivity_times_mean_free_path_along_worst_axis_1e-16_ohm_m2": 55.7}, "ground_state": {"method": "r²SCAN", "program": "dft", "energy_above_hull_meV_per_atom": 209, "magnetic_order": "antiferromagnetic"}, "notes_on_the_results": {"notes": ["The plasma frequency is 1.79 eV at 2° from the normal to the ab plane, 1.05 at 2° from a and 0.99 along b, with a root mean square of 1.33. On their own k-mesh, these sums have 0.67 states per eV and atom at the Fermi level.", "The resistivity times λ is 21.8 × 10⁻¹⁶ Ω m² at 4° from the normal to the ab plane, 53.0 at 4° from a and 55.7 along b, with a harmonic mean of 36.3.", "The remaining notes are on the crystal's structure and ground state.", "The crystal's relaxation began in space group R-3m with 13 atoms in the primitive cell, and didn't keep that symmetry.", "A non-collinear magnetic order, of which none was calculated, is likely to be lower."]}, "run_times": {"this_property": ["r²SCAN single point with band energies, 15 runs (26 atoms, 270 k-points, spin-polarised): from 2.3 min (bands at 180 k-points) to 7.4 min (bands at 160 k-points) on 16 vCPUs, summing to 64 min.", "BoltzTraP2, band interpolation and Boltzmann transport, 4 runs (26 atoms, 28 bands): from 5 s (64 irreducible k-points) to 12 s (1,245 irreducible k-points) on 4 vCPUs (Intel Xeon), summing to 30 s.", "Together these used 17 vCPU-hours."]}}